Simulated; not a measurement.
{"formula": "Ag6ZnGa8", "space_group": "R-3", "property": "orbital make-up of the electronic states", "method": {"name": "r²SCAN, with Löwdin's projections of the states", "program": "our DFT code", "known_error": "In our tests on 61 crystals, our DFT code and VASP agreed within 0.05 eV on a centre and 1 point on a share nine times in ten, but another choice of orbitals often changes a share by 10 to 60% of itself, and typically moves a centre by 0.1 eV, or by 0.3 for an early metal's d and 0.7 for a metal's p."}, "notes": ["Our DFT code projects the states on free atoms' orbitals, made orthogonal by Löwdin's method, and our own script averages over energy, so counts and shares are approximate.", "A shell's centre is the mean energy of the middle 80% of its filled states, over all its element's atoms, and its marks are the means around their 10% and 90% points. Its count includes its share of the bonds, so a formally empty shell has one too.", "In our tests against measurement (in arXiv:1505.05245 and arXiv:2007.11150), r²SCAN put the d states of Zn and Cd 1.6 to 3.2 eV too high.", "Energies are from the Fermi level, and states are counted down to −12 eV, or −17 for Zn 3d, Ga 4s and Ga 4p. A shell may have gaps between its marks, so its centre is a mean and needn't be a level. Weight in a distant band can pull a mark far out, and the centre too.", "Densities of states are of both spins, and are converged to about 5%, except beside narrow peaks and in dips. Those at the Fermi level are averaged over about 0.1 eV, so beside a steep edge they take in its tail.", "The rest of the states lies in shells that aren't named, such as most elements' outer s, or in no orbital, as between the atoms. Most metals' empty p shells aren't projected on, so their neighbours' counts and shares take in part of that weight."], "values": {"filled_shells": {"Ag 4d": {"electrons_per_atom": 9.8, "centre_eV": -5.25, "lower_mark_eV": -6.4, "upper_mark_eV": -4.0}, "Zn 3d": {"electrons_per_atom": 10.0, "centre_eV": -7.66, "lower_mark_eV": -7.8, "upper_mark_eV": -7.1}, "Ga 4s": {"electrons_per_atom": 1.2, "centre_eV": -6.38, "lower_mark_eV": -10.3, "upper_mark_eV": -1.5}, "Ga 4p": {"electrons_per_atom": 2.2, "centre_eV": -4.01, "lower_mark_eV": -8.6, "upper_mark_eV": -0.7}}, "states_at_the_fermi_level_per_eV_per_atom": 0.29, "mean_states_per_eV_per_atom_in_ranges_from_the_fermi_level": {"−1.5 to 0 eV": 0.28, "−0.3 to 0 eV": 0.29, "0 to 0.3 eV": 0.3, "0 to 1.5 eV": 0.3}, "shares_at_the_fermi_level_percent": {"Ga 4p": 53, "Ga 4s": 19, "Ag 4d": 7, "the rest": 22}, "states_at_the_fermi_level_per_eV_per_atom_of_its_element": {"Ag 4d": 0.049, "Zn 3d": 0.003, "Ga 4s": 0.1, "Ga 4p": 0.28}}, "structure": {"cell": {"a": 7.5, "c": 16.492}, "sites": [["Ag", "18f", 0.0487, 0.2507, 0.6419], ["Zn", "3a", 0, 0, 0], ["Ga", "6c", 0, 0, 0.2294], ["Ga", "18f", 0.0087, 0.3302, 0.1403]], "relaxed_in": "r²SCAN", "starting_structure": "a calculated one from the Alexandria database"}, "ground_state": {"method": "r²SCAN", "program": "our DFT code", "energy_above_hull_meV_per_atom": 77, "magnetic_order": "none"}, "notes_on_the_results": {"notes": ["Within 1.5 eV of the Fermi level the density of states, per eV and atom and averaged over about 0.1 eV, is highest (0.33) at +1.30 eV. Within 1.5 eV of the Fermi level it is lowest (0.24) at −1.20 eV."]}, "run_times": {"this_property": ["Our DFT code, r²SCAN single point with density of states (15 atoms, 6×6×6 k-mesh, 11×11×11 k-mesh for the density of states): 86 s on 16 vCPUs (Intel Xeon)."]}}